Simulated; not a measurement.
{"formula": "Sr2CaN", "space_group": "Immm", "property": "magnetic moments under pressure", "method": {"name": "r²SCAN+rVV10, from cells of slightly less and more volume with the shape and atoms relaxed, at 0 K", "program": "dft", "known_error": "In our tests of r²SCAN on three strongly magnetic metals, the net moment's fall with pressure was within 12% of the measured one in two of them, but three times too small in YFe₂, and in 29 crystals whose d ln m/d ln V was 1 or more, another meta-GGA found no magnetic order in half, and typically differed by a factor of two in the rest."}, "notes": ["Its molecules, chains or layers are only weakly bound to one another, so the modulus, and any slope per GPa, is rough."], "caution": "The crystal's structure or ground state is in some doubt; see the notes after the results.", "structure": {"cell": {"a": 3.92, "b": 4.967, "c": 13.244}, "sites": [["Sr", "4i", 0, 0, 0.3682], ["Ca", "2a", 0, 0, 0], ["N", "2d", 0.5, 0, 0.5]], "relaxed_in": "r²SCAN+rVV10", "starting_structure": "a calculated one from the Alexandria database"}, "values": {"log_moment_slope_with_log_volume": 1.35, "hydrostatic_bulk_modulus_GPa": 23.1}, "ground_state": {"method": "r²SCAN+rVV10", "program": "dft", "energy_above_hull_meV_per_atom": 91, "magnetic_order": "ferromagnetic", "kind_of_order_is_decided_in_this_method": false}, "notes_on_the_results": {"notes": ["With 2% less and more volume (steps of 0.02 in ln V), and the shape and atoms relaxed, in the same magnetic order, the pressure changes by +0.48 and −0.44 GPa, which is a bulk modulus of 23.1 GPa. Each 1% of volume changes a by 0.27%, b by 0.14% and c by 0.59%.", "The integral of the spin density's size, which is 0.22 μB per atom, changes by −3.28% when squeezed and by +2.12% when stretched, so d ln m/d ln V is 1.35. The net moment changes by −0.031 and +0.022 μB per formula unit.", "The remaining notes are on the crystal's structure and ground state.", "The magnetic order is undecided, since no order with opposed spins was tried. DFT often gives a metal weak moments that the real one lacks, so this one's may not be real."]}, "run_times": {"this_property": ["r²SCAN+rVV10 relaxation in a fixed cell, 6 runs (4 atoms, 1,875 k-points, spin-polarised): from 30 s (1 step) to 57 s (3 steps) on 16 vCPUs (Intel Xeon), summing to 4.3 min."]}}